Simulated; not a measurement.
{"formula": "Cs5Ga3Se7", "space_group": "C2/m", "property": "effective masses", "method": {"name": "r²SCAN+rVV10 without spin–orbit coupling or phonons, as the bare bands' conductivity masses, averaged over each edge's carriers at 300 K", "program": "The DFT code and BoltzTraP2 26.3.1", "known_error": "We have no test on bands as narrow as its holes', whose masses depend strongly on the functional, and whose real carriers often hop as small polarons, while in our tests the electrons' masses of 12 semiconductors were 8% off HSE06's."}, "notes": ["A carrier's mass is the harmonic mean over directions.", "The distance to the next band is the least at one k-point, among the states within 0.1 eV of the edge.", "A density-of-states mass gives the effective density of states at 300 K, and can lie under the conductivity mass where a band isn't parabolic.", "Coordinates of k are in the reciprocal axes of the conventional cell.", "The remaining notes are on the crystal's structure and ground state.", "The gap in r²SCAN+rVV10 is typically 20 to 30% too narrow, by our tests."], "values": {"electron_mass_mₑ": 1.1, "electron_masses_by_direction_mₑ": {"at 4° from a": 0.73, "along b": 1.3, "at 4° from the normal to the ab plane": 1.7}, "electron_density_of_states_mass_mₑ": 1.6, "effective_density_of_conduction_states_at_300_K_per_cm3": 4.9e+19, "conduction_bottom_at": "near k = (0.04, 0, 0.35)", "distance_to_the_next_conduction_band_eV": 0.0, "hole_mass_mₑ": 4.9, "hole_masses_by_direction_mₑ": {"along a": 3.4, "along b": 3.6, "normal to the ab plane": 26}, "hole_density_of_states_mass_mₑ": 4.2, "effective_density_of_valence_states_at_300_K_per_cm3": 2.1e+20, "valence_top_at": "Γ", "distance_to_the_next_valence_band_eV": 0.06}, "structure": {"cell": {"a": 18.158, "b": 12.712, "c": 9.69, "beta": 108.6}, "sites": [["Cs", "4g", 0, 0.1478, 0], ["Cs", "4h", 0, 0.2866, 0.5], ["Cs", "4i", 0.4233, 0, 0.8066], ["Cs", "8j", 0.2321, 0.2052, 0.7814], ["Ga", "4i", 0.0717, 0, 0.4418], ["Ga", "4i", 0.2132, 0, 0.3158], ["Ga", "4i", 0.3479, 0, 0.1642], ["Se", "4i", 0.0663, 0, 0.6884], ["Se", "4i", 0.2031, 0, 0.0635], ["Se", "4i", 0.3517, 0, 0.4243], ["Se", "8j", 0.0968, 0.3454, 0.8944], ["Se", "8j", 0.1438, 0.1448, 0.3849]], "relaxed_in": "r²SCAN+rVV10", "starting_structure": "a measured one from the Crystallography Open Database"}, "ground_state": {"method": "r²SCAN+rVV10", "program": "dft", "energy_above_hull_meV_per_atom": 7, "magnetic_order": "none"}, "run_times": {"this_property": ["r²SCAN+rVV10 single point with band energies, 7 runs (30 atoms, 12 k-points): from 11 s (bands at 1 k-point) to 2.2 min (bands at 320 k-points) on 16 vCPUs (AMD EPYC), summing to 9.0 min.", "BoltzTraP2, band interpolation and Boltzmann transport (30 atoms, 13 bands, 482 irreducible k-points): 11 s on 4 vCPUs (AMD EPYC).", "Together these used 2.4 vCPU-hours."]}}